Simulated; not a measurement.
{"formula": "K3In3SnBr8", "space_group": "R-3m", "property": "spin–orbit splittings at the band edges", "method": {"name": "r²SCAN with spin–orbit coupling", "program": "dft", "known_error": "In our tests on 11 semiconductors with no atom heavier than tellurium, r²SCAN's split-off energies were typically 5% under the measured ones (in Carrier and Wei, arXiv:cond-mat/0403409), while its gaps are usually too narrow, and its spin splittings have had only one test against measurement (Sakano et al., arXiv:1205.3005)."}, "notes": ["The bands, and so the gap, were made self-consistent with spin–orbit coupling, with no atom moved.", "The crystal has an inversion, which with time reversal keeps every level twofold, so no band's spins are split.", "Coordinates of k are in the reciprocal axes of the conventional cell.", "The remaining notes are on the crystal's structure and ground state.", "The gap of a halide in r²SCAN+rVV10 is typically 25 to 35% too narrow, by our tests."], "structure": {"cell": {"a": 9.2, "c": 22.898}, "sites": [["K", "9d", 0.5, 0, 0.5], ["In", "9e", 0.5, 0, 0], ["Sn", "3a", 0, 0, 0], ["Br", "6c", 0, 0, 0.2479], ["Br", "18h", 0.1519, 0.8481, 0.0777]], "relaxed_in": "r²SCAN+rVV10", "starting_structure": "a calculated one from the Alexandria database"}, "values": {"r²SCAN_gap_without_the_coupling_eV": 2.84, "r²SCAN_gap_with_the_coupling_eV": 2.8, "valence_top_at": "zone-boundary point k = (0.5, 0, 0.5)", "conduction_bottom_at": "zone-boundary point k = (0, 0, 1.5)", "valence_spin_splitting_meV": 0, "valence_spin_splitting_coefficient_α_eV_Å": 0, "conduction_spin_splitting_meV": 0, "conduction_spin_splitting_coefficient_α_eV_Å": 0}, "ground_state": {"method": "r²SCAN+rVV10", "program": "dft", "energy_above_hull_meV_per_atom": 80, "magnetic_order": "none"}, "notes_on_the_results": {"notes": ["Without the coupling, neither edge is a threefold level that lies clear of the other bands, so no split-off energy is given."]}, "run_times": {"this_property": ["r²SCAN single point, 2 runs (15 atoms): 13 s (16 k-points) and 46 s (4×4×4 k-mesh) on 4 vCPUs (Intel Xeon).", "r²SCAN single point with band energies (15 atoms, 16 k-points, bands at 30 k-points): 10 s on 16 vCPUs (Intel Xeon).", "r²SCAN single point with band energies (15 atoms, 16 k-points, bands at 24 k-points): 56 s on 4 vCPUs (Intel Xeon).", "r²SCAN+SOC single point with band energies (15 atoms, 16 k-points, with a search for the band edges over many further k-points): 21 s on 16 vCPUs (Intel Xeon).", "Together these used 16 vCPU-minutes."]}}